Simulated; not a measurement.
{"formula": "Mg3Au2", "space_group": "I4/mmm", "property": "electric field gradients and quadrupole couplings", "method": {"name": "r²SCAN", "program": "dft", "known_error": "These runs use's own PAW data, which differ from the ground state's."}, "notes": ["The gradients are for atoms at rest. Vzz is the tensor's principal value of largest size. A coupling is the size of eQVzz/h, for the isotope's tabulated quadrupole moment Q (Stone, IAEA, INDC(NDS)-0833, 2021). A site's number counts its element's sites in the structure's order.", "Spin–orbit coupling is left out, which can move the gradients at and beside Au. In our tests it moved some heavy elements' by next to nothing, and Bi's in Bi₂Se₃ by over half."], "caution": "Some of these results are doubtful; see the notes after them.", "values": {"sites": {"Mg1": {"Vzz_1e21_V_per_m2": -0.09, "asymmetry": 0.0, "isotope": "25Mg", "quadrupole_coupling_size_MHz": 0.456, "highest_NQR_line_MHz": 0.137}, "Mg2": {"Vzz_1e21_V_per_m2": 0.31, "asymmetry": 0.0, "isotope": "25Mg", "quadrupole_coupling_size_MHz": 1.51, "highest_NQR_line_MHz": 0.452}, "Au": {"Vzz_1e21_V_per_m2": -5.96, "asymmetry": 0.0, "Vzz_axis": "along c", "isotope": "197Au", "quadrupole_coupling_size_MHz": 78.9, "highest_NQR_line_MHz": 39.4}}}, "structure": {"cell": {"a": 3.397, "c": 15.782}, "sites": [["Mg", "2a", 0, 0, 0], ["Mg", "4e", 0, 0, 0.19], ["Au", "4e", 0, 0, 0.3979]], "relaxed_in": "r²SCAN", "starting_structure": "a calculated one from the Alexandria database"}, "ground_state": {"method": "r²SCAN", "program": "dft", "energy_above_hull_meV_per_atom": 47, "magnetic_order": "none"}, "notes_on_the_results": {"notes": ["At Au, a coarser mesh of k-points changes the gradient by 10%.", "By Löwdin's projections in the DFT code, Au's d orbitals hold 9.83 electrons, and dxy + dx²−y² − (dxz + dyz)/2 − dz² is +0.01, with z along the axis of Vzz. These counts move charge from anions to cations, so they compare only between sites with like neighbours, and to about 0.03 electron. A positive imbalance makes Vzz more positive, but uneven p orbitals, which aren't counted, often outweigh it.", "The gradient at Au is less sure than the known error says. Those of linear gold(I) were 11 to 38% too small, and those of square-planar gold(III) up to 1.9 mm/s off, most of all where the measured one is near zero.", "At Mg1 and Mg2, a coarser mesh of k-points may change the gradient by up to a quarter, or by 0.04 × 10²¹ V/m² where it is small.", "The remaining notes are on the crystal's structure and ground state.", "Another structure of this formula, one from Alexandria in space group P-3m1, lies 34 meV per atom below the crystal."]}, "run_times": {"this_property": ["r²SCAN single point with electric field gradients (5 atoms, 4,608 k-points): 56 s on 4 vCPUs (Intel Xeon).", "r²SCAN single point with electric field gradients on a coarser k-mesh as a check (5 atoms, 2,048 k-points): 22 s on 4 vCPUs (Intel Xeon).", "r²SCAN single point (5 atoms, 1,125 k-points): 19 s on 4 vCPUs (Intel Xeon).", "Together these used 6.5 vCPU-minutes."]}}